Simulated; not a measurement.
{"subject": "Segregation of Ru in place of Ir to the Σ3 (112)[1-10] symmetric tilt boundary of IrAl (CsCl type)", "series": ["Guests in place of Ir at the Σ3 (112)[1-10] symmetric tilt boundary of IrAl (CsCl type), in which the guest changes", "Ru in place of Ir at the grain boundaries of IrAl (CsCl type), in which the boundary changes"], "method": "Plane-wave PAW r²SCAN, at a cutoff of 570 eV, with no spin–orbit coupling, zero-point energy or entropy. The periodic cell has 160 sites and one guest for every 0.88 nm² of the boundary, 9.9 Å from its images. Its size is fixed, and its second boundary, whose atoms are held, is 12.4 Å away. The learned potential PET-MAD proposed forms at the boundary from 30 starts. r²SCAN relaxed 3 of those forms, mostly the likeliest to be lowest. The perfect crystal, in a cell of 128 sites, was searched likewise. Throughout, the perfect crystal included, the guest replaces one Ir atom. It may prefer another sort of site, which isn't compared here. A guest beside a vacancy wasn't tried, and a large one may lie lower there. Relaxations ran to 0.015 eV/Å, looser than the program's default, on 4 k-points with a Gaussian smearing of 0.25 eV. Each energy is a single point on 27 k-points, at a smearing of 0.15 eV, with a search for lower electronic states, extrapolated to no smearing. In those the program solves a few k-points and interpolates to the rest, which isn't its default, and the search's trials take a coarser mesh. The other cells' meshes are about as dense. The other methods are such single points on r²SCAN's lowest structures, scaled to their own volume of IrAl: PBEsol (360 eV, lengths × 0.9984) and RPBE (360 eV, lengths × 1.0128). Neighbours are an element's atoms up to 1.25 times as far as its nearest. A segregation energy is a form's energy less that of the guest's lowest form in the perfect crystal, so a negative one means that the boundary binds it. Whether the guest would dissolve or precipitate isn't tested.", "known_errors": "In our tests on 6 cases in conducting compounds, twice the area moved the lowest segregation energy by 0.03 eV on average (3% of the mean size, and at most 0.05 eV), and the change in the work of separation by 0.02 eV on average (2% of the mean size, and at most 0.03 eV). Harder searches on other potentials found a form over 0.05 eV lower, in the bulk or at the boundary, in 1 of 20 random cases, and on the faces in 1 of 20. The wider cells were of NiAl, RuAl and TiN, the searches were in those, ZrN and TaN, and neither had a silicide or an antisite. Perfect IrAl is barely stable against vacancies, and in r²SCAN slightly unstable. ", "lab_check": "Too few measurements could be compared to pass or fail our segregation energies in conducting compounds. Against the only one, a loosely measured free energy in NiAl, r²SCAN bound the guest too strongly, by 438% of the measured size.", "clean_boundary": {"method": "r²SCAN", "crystal": "CsCl type", "sigma": 3, "disorientation_deg": 60.0, "energy_J_m2": 0.603, "excess_volume_A": 0.17, "work_of_separation_J_m2": 4.16, "roomiest_hole_radius_A": 1.9, "roomiest_hole_radius_in_the_bulk_A": 1.67, "repeat_in_coincidence_cells": 1, "found_by": "A search of 1,282 trials on interatomic potentials, ranked by the learned PET-MAD, varied the grains' slide, the boundary's number of atoms and its repeat, at the crystal's composition. r²SCAN relaxed the lowest candidates, and this is the lowest of those that ended soundly, or the simplest that ties with it."}, "in_the_perfect_crystal": [{"form": "in place of Ir", "r²SCAN": {"site_without_the_guest": {"neighbours": "8 Al at a mean 2.59 Å and 6 Ir at a mean 2.99 Å", "Voronoi_volume_A3": 13.4}, "guest_to_neighbours_A": {"Al": [2.56, 2.56, 2.56, 2.56, 2.56, 2.56, 2.56, 2.56], "Ir": [3.01, 3.01, 3.01, 3.01, 3.01, 3.01]}, "guest_Voronoi_volume_A3": 13.1, "largest_move_of_the_host_A": 0.03, "guest_Bader_charge_e": -1.93}}], "at_the_boundary": [{"form": "in place of Ir, 2.5 Å from the plane (the tightest site)", "such_places_per_nm2": 9.11, "r²SCAN": {"site_without_the_guest": {"neighbours": "8 Al at a mean 2.60 Å and 6 Ir at a mean 3.00 Å", "Voronoi_volume_A3": 13.5}, "guest_to_neighbours_A": {"Al": [2.56, 2.56, 2.56, 2.57, 2.57, 2.57, 2.57, 2.62], "Ir": [2.98, 2.98, 3.02, 3.02, 3.02, 3.08]}, "guest_Voronoi_volume_A3": 13.2, "largest_move_of_the_host_A": 0.03, "guest_Bader_charge_e": -1.85, "segregation_energy_eV": 0.17}}, {"form": "in place of Ir, 1.4 Å from the plane", "such_places_per_nm2": 9.11, "r²SCAN": {"site_without_the_guest": {"neighbours": "7 Al at a mean 2.59 Å and 6 Ir at a mean 2.95 Å", "Voronoi_volume_A3": 13.9}, "guest_to_neighbours_A": {"Al": [2.52, 2.54, 2.54, 2.56, 2.59, 2.64, 2.65], "Ir": [2.71, 2.98, 2.98, 2.99, 3.03, 3.04]}, "guest_Voronoi_volume_A3": 13.7, "largest_move_of_the_host_A": 0.03, "guest_Bader_charge_e": -1.7, "segregation_energy_eV": 0.36}}, {"form": "in place of Ir, on the plane (the roomiest site)", "such_places_per_nm2": 4.56, "r²SCAN": {"site_without_the_guest": {"neighbours": "8 Al at a mean 2.63 Å and 6 Ir at a mean 3.05 Å", "Voronoi_volume_A3": 14.2}, "guest_to_neighbours_A": {"Al": [2.56, 2.58, 2.61, 2.61, 2.64, 2.64, 2.65, 2.65], "Ir": [3.02, 3.02, 3.03, 3.03, 3.09, 3.09]}, "guest_Voronoi_volume_A3": 14.0, "largest_move_of_the_host_A": 0.03, "guest_Bader_charge_e": -2.29, "segregation_energy_eV": 0.41}}], "lowest_form": {"segregation_energy_eV": {"r²SCAN": 0.17, "PBEsol": 0.17, "RPBE": 0.17}, "agreement": "The methods agree on the sign. In r²SCAN, PBEsol and RPBE the guest prefers the bulk. They span 0.00 eV, or 0% of the largest."}, "cohesion": {"method": "The cell is parted at a cut whose work is within 3% of the least that was found for the clean boundary, by 13 Å of vacuum, with a dipole correction, and relaxed. The change in the work of separation is the guest's energy on the faces less that in its lowest form at the boundary (Rice and Wang's measure), so a positive one strengthens it and a negative one embrittles it. This is ideal brittle parting, with no plasticity, and it matters only as far as the guest gathers there. r²SCAN relaxed 3 of the potential's forms on the faces.", "lab_check": "Too few measurements could be compared to pass or fail our changes to cohesion in conducting compounds. r²SCAN had the right sign for 0 of 2 guests that mechanical tests find to strengthen NiAl's boundaries, or for 2 of 2 with the guest left where the cut finds it. No other compound was checked.", "with_the_guest_in_its_lowest_form_on_or_just_under_either_face": {"form": "in place of Ir, 2.5 Å beneath the outermost plane of a face that ends in Al and Ir", "r²SCAN": {"site_without_the_guest": {"neighbours": "8 Al at a mean 2.60 Å and 6 Ir at a mean 2.97 Å", "Voronoi_volume_A3": 13.4}, "guest_to_neighbours_A": {"Al": [2.51, 2.53, 2.53, 2.55, 2.57, 2.58, 2.66, 2.66], "Ir": [2.95, 2.98, 2.98, 2.99, 3.01, 3.01]}, "guest_Voronoi_volume_A3": 13.1, "largest_move_of_the_host_A": 0.06, "guest_Bader_charge_e": -1.7, "change_in_work_function_eV": 0.01, "segregation_energy_eV": 0.55}, "change_in_work_of_separation_eV_per_guest": {"r²SCAN": 0.39, "PBEsol": 0.37, "RPBE": 0.33}, "at_this_coverage": {"r²SCAN": {"J_m2": 0.07, "percent_of_the_clean_work": 1.7}}, "agreement": "The methods agree on the sign. In r²SCAN, PBEsol and RPBE it raises the work of separation of the boundary. They span 0.06 eV, or 15% of the largest."}, "with_the_guest_left_where_that_cut_finds_it": "the same form"}, "structure": {"about": "The lowest form at the boundary, relaxed in r²SCAN, in Å, from the guest outwards. The boundary is normal to z.", "cell": [[8.467, 5.185, 0.0], [-8.467, 5.185, 0.0], [0.0, 0.0, 24.784]], "atoms": "Ru 0.00 0.00 0.00; Al 2.09 -0.88 1.17; Al -2.10 -0.88 1.17; Al 0.00 -0.85 -2.42; Al 2.09 0.86 -1.21; Al -2.09 0.86 -1.21; Al 0.00 -2.57 0.02; Al 0.00 2.57 0.03; Al 0.00 0.82 2.49; Ir 2.13 1.73 1.16; Ir -2.13 1.73 1.16; Ir 0.00 1.74 -2.46; Ir 2.12 -1.73 -1.26; Ir -2.13 -1.73 -1.26; Ir -0.01 -1.77 2.52; Ir 2.12 -3.47 1.15; Ir -2.12 -3.47 1.16; Ir -4.23 0.00 0.00; Ir 4.23 0.00 0.00; Ir 0.00 -3.45 -2.46; Ir 2.12 0.01 -3.68; Ir -2.12 0.01 -3.68; Ir 2.12 3.46 -1.26; Ir -2.12 3.46 -1.26; Ir -0.01 3.42 2.52; Al 2.11 -0.88 3.85; Al -2.11 -0.88 3.85; Ir -2.12 1.72 3.88; Ir 2.12 1.72 3.88; Al 4.23 -2.59 0.02; Al -4.23 -2.59 0.02; Al 4.23 -0.86 -2.44; Al -4.23 -0.86 -2.44; Al 2.12 -2.58 -3.67; Al -2.12 -2.58 -3.67; Al 0.00 4.33 -2.45; Al 2.11 2.60 -3.67; Al -2.12 2.60 -3.67; Al 0.00 0.88 -4.90; Al 4.24 0.83 2.52; Al -4.24 0.83 2.52; Al 0.00 -4.36 2.52; Ir 0.00 0.00 5.04; Ir 0.00 -1.71 -4.89; Ir 0.00 5.18 -0.01; Ir 4.22 1.73 -2.46; Ir -4.23 1.73 -2.46; Ir 4.22 -1.76 2.52; Ir -4.23 -1.76 2.52; Ir -2.11 -3.46 3.89; Ir 2.11 -3.46 3.89; Al 0.00 -2.59 5.02; Al 0.00 2.60 5.01; Ir 0.00 3.47 -4.90; Al 6.35 -0.88 1.18; Al -6.35 -0.88 1.18; Al 6.35 0.87 -1.23; Al -6.35 0.87 -1.23; Al 0.00 -4.31 -4.90; Al 2.11 -0.84 -6.12; Al -2.12 -0.84 -6.12; Al 4.23 0.87 -4.90; Al -4.23 0.87 -4.90; Ir -4.23 0.00 5.04; Ir 4.23 0.00 5.04; Al 2.12 0.87 6.26; Al -2.12 0.87 6.26; Ir 2.11 1.75 -6.10; Ir -2.12 1.75 -6.10; Ir 4.23 -1.72 -4.90; Ir -4.24 -1.72 -4.90; Ir 2.12 -1.72 6.30; Ir -2.12 -1.72 6.30; Al -4.23 -2.59 5.01; Al 4.23 -2.59 5.01; Ir 0.00 5.18 5.04; Ir 2.12 -3.44 -6.09; Ir -2.12 -3.44 -6.09; Ir 6.35 0.01 -3.68; Ir -6.35 0.01 -3.68; Ir 0.00 0.03 -7.35; Al 6.35 -0.89 3.85; Al -6.35 -0.89 3.85; Ir 2.12 3.46 6.30; Ir -2.12 3.46 6.30; Al 0.00 -0.85 7.48; Ir 0.00 1.74 7.50; Al 0.00 -2.57 -7.37; Al 0.00 2.61 -7.38; Ir 0.00 -3.45 7.50; Ir 4.23 0.03 -7.35; Ir -4.24 0.03 -7.35; Al 4.23 -0.85 7.48; Al -4.23 -0.85 7.48; Al 0.00 4.33 7.48; Ir 4.23 1.74 7.50; Ir -4.23 1.74 7.50; Al 2.11 0.91 -8.54; Al -2.12 0.91 -8.54; Al 6.35 -0.84 -6.13; Al -6.35 -0.84 -6.13; Al 4.23 -2.57 -7.38; Al -4.24 -2.57 -7.38; Ir 2.12 -1.69 -8.51; Ir -2.12 -1.69 -8.51; Al -6.35 0.87 6.26; Al 6.35 0.87 6.26; Ir 2.12 0.01 8.71; Ir -2.12 0.01 8.71; Ir 0.00 -5.16 -7.35; Al 2.12 -2.58 8.71; Al -2.12 -2.58 8.71; Al 2.12 2.61 8.71; Al -2.12 2.61 8.71; Ir 2.11 3.49 -8.51; Ir -2.12 3.49 -8.51; Al 0.00 -0.80 -9.87; Al 0.00 0.88 9.94; Ir 0.00 1.79 -9.87; Ir 0.00 -1.71 9.93; Ir 0.00 -3.39 -9.87; Ir 0.00 3.48 9.93; Al 6.35 0.91 -8.54; Al -6.35 0.91 -8.54; Al 4.23 -0.80 -9.87; Al -4.24 -0.80 -9.87; Ir 6.35 0.01 8.71; Ir -6.35 0.01 8.71; Al 0.00 4.39 -9.87; Al 0.00 -4.31 9.94; Al 4.23 0.88 9.94; Al -4.23 0.88 9.94; Ir 4.23 1.79 -9.87; Ir -4.24 1.79 -9.87; Ir 4.23 -1.71 9.93; Ir -4.23 -1.71 9.93; Al 2.11 -0.84 11.17; Al -2.12 -0.84 11.17; Al 2.11 0.91 -11.21; Al -2.12 0.91 -11.21; Ir 2.12 1.75 11.13; Ir -2.12 1.75 11.13; Ir 2.12 -1.69 -11.24; Ir -2.12 -1.69 -11.24; Ir 2.12 -3.44 11.13; Ir -2.12 -3.44 11.13; Ir 2.11 3.49 -11.24; Ir -2.12 3.49 -11.24; Ir 0.00 0.03 12.39; Al 0.00 -2.57 -12.37; Al 0.00 2.61 -12.37; Al 6.35 -0.84 11.17; Al -6.35 -0.84 11.17; Al 6.35 0.91 -11.21; Al -6.35 0.91 -11.21; Ir 4.23 0.03 12.39; Ir -4.23 0.03 12.39; Al 4.23 -2.57 -12.37; Al -4.24 -2.57 -12.37; Ir 0.00 -5.16 12.39"}, "run_times": ["relaxations with the learned potential PET-MAD, which propose the guest's sites, 3 runs (128 to 160 atoms): 63 to 141 s each on 16 vCPUs (AMD EPYC).", "r²SCAN relaxation, 7 runs (128 to 160 atoms): 139 to 614 s each on 8 vCPUs (AMD EPYC, Intel Xeon).", "r²SCAN single point, with a search for lower electronic states, in the DFT code (128 atoms): 34 s on one H200.", "r²SCAN single point, with a search for lower electronic states, in the DFT code, 5 runs (128 to 160 atoms): 298 to 2,369 s each on 16 vCPUs (AMD EPYC, Intel Xeon).", "PBEsol stresses of the perfect crystal, for its lattice, in the DFT code (2 atoms): 8 s on 16 vCPUs (AMD EPYC).", "PBEsol single point, with a search for lower electronic states, in the DFT code, 4 runs (128 to 160 atoms): 130 to 283 s each on 16 vCPUs (AMD EPYC, Intel Xeon).", "RPBE stresses of the perfect crystal, for its lattice, in the DFT code (2 atoms): 8 s on 16 vCPUs (AMD EPYC).", "RPBE single point, with a search for lower electronic states, in the DFT code, 4 runs (128 to 160 atoms): 102 to 368 s each on 16 vCPUs (AMD EPYC, Intel Xeon).", "r²SCAN single point, with a search for lower electronic states, in the DFT code, 2 runs (160 atoms): 49 to 74 s each on one H100.", "r²SCAN relaxation (160 atoms): 16 s on one H200.", "r²SCAN relaxation, 4 runs (160 atoms): 359 to 541 s each on 16 vCPUs (AMD EPYC, Intel Xeon).", "PBEsol single point, with a search for lower electronic states, in the DFT code (160 atoms): 25 s on one H100.", "PBEsol single point, with a search for lower electronic states, in the DFT code (160 atoms): 28 s on one H200.", "RPBE single point, with a search for lower electronic states, in the DFT code (160 atoms): 26 s on one H100.", "RPBE single point, with a search for lower electronic states, in the DFT code (160 atoms): 24 s on one H200."]}